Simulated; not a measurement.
{"formula": "YScW2N6", "space_group": "C2/c", "property": "elastic stiffness", "method": {"name": "r²SCAN, from the stresses under strains of about 1% with the atoms relaxed, at 0 K", "program": "dft", "known_error": "In our tests of r²SCAN on semiconductors and insulators without moments, the bulk modulus was typically 6% from the measured one (167 crystals), and the shear modulus 4%, mostly too high (57)."}, "notes": ["The constants are the independent ones, in Voigt's notation, with x along a and y in the plane of a and b.", "The first three moduli are a polycrystal's, as Hill's means of Reuss's and Voigt's bounds, and they give the sound speeds and the Debye temperature. The hydrostatic bulk modulus is a single crystal's, in the limit of zero pressure. The minimum conductivity is Cahill's estimate of what vibrations alone would carry in the same solid fully disordered, at high temperature, and isn't the crystal's.", "An elastically stable crystal can still have unstable vibrations.", "The values leave out spin–orbit coupling.", "The remaining notes are on the crystal's structure and ground state.", "The gap in r²SCAN is typically 20 to 30% too narrow, by our tests."], "values": {"bulk_modulus_GPa": 125, "shear_modulus_GPa": 52.9, "young_modulus_GPa": 139, "poisson_ratio": 0.31, "elastically_stable": true, "elastic_constants_GPa": {"C11": 208, "C12": 96.5, "C13": 113, "C22": 127, "C23": 97.9, "C33": 235, "C44": 55.0, "C55": 58.5, "C66": 81.7, "C15": 9.8, "C25": 0.5, "C35": 6.2, "C46": -14.5}, "density_g_per_cm3": 6.48, "hydrostatic_bulk_modulus_GPa": 118, "bulk_modulus_bounds_GPa": [118, 132], "shear_modulus_bounds_GPa": [49.2, 56.6], "universal_anisotropy_index": 0.87, "bulk_over_shear_modulus": 2.36, "young_moduli_along_x_y_z_GPa": [124, 70.0, 148], "linear_compressibilities_along_x_y_z_per_TPa": [1.5, 5.9, 1.09], "longitudinal_sound_speed_km_per_s": 5.49, "transverse_sound_speed_km_per_s": 2.86, "mean_sound_speed_km_per_s": 3.2, "debye_temperature_K": 386, "minimum_lattice_thermal_conductivity_W_per_m_K": 1.0}, "structure": {"cell": {"a": 11.277, "b": 9.448, "c": 6.204, "beta": 114.81}, "sites": [["Y", "4e", 0, 0.0959, 0.25], ["Sc", "4e", 0, 0.7289, 0.25], ["W", "8f", 0.2064, 0.4146, 0.187], ["N", "8f", 0.1131, 0.1084, 0.6708], ["N", "8f", 0.1223, 0.2504, 0.1483], ["N", "8f", 0.145, 0.462, 0.8657]], "relaxed_in": "r²SCAN", "starting_structure": "a calculated one from the Alexandria database"}, "ground_state": {"method": "r²SCAN", "program": "dft", "energy_above_hull_meV_per_atom": 35, "magnetic_order": "none"}, "run_times": {"this_property": ["r²SCAN relaxation in a fixed cell for the elastic constants, 9 runs (20 atoms, 75 k-points): from 14 s (4 steps) to 30 s (6 steps) on 16 vCPUs (AMD EPYC), summing to 3.3 min."]}}